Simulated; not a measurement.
{"formula": "ScPt3", "space_group": "Pm-3m", "property": "phonon-limited electrical resistivity", "method": {"name": "Harmonic phonons and their coupling to the electrons by linear response in PBEsol, with spin–orbit coupling, and then the Boltzmann equation, whose result our own script scales to the converged plasma energy", "program": "dft", "known_error": "In our tests on 16 heavy metals it gave 0.6 to 1.3 times the measured resistivities, and typically 0.85 times."}, "notes": ["The mesh of phonons stands for a supercell 12 Å wide. The electrons' smearing of 0.4 eV, with which the phonons were calculated, can hide a weak charge-density wave. For the sums over the Fermi surface, the phonons and their coupling were interpolated onto a much denser mesh.", "The wire is a square one along an edge of the cubic cell, whose walls scatter every electron diffusely. Wires in other directions may differ: in our two tests on cubic metals, they gave up to 7% more in NiAl, and about twice as much in ReO₃.", "In our tests on 19 superconductors, which were without spin–orbit coupling, λ in PBEsol missed the value inferred from experiment by a factor of 1.4 on average.", "It's in PBEsol since we don't run r²SCAN's linear response with spin–orbit coupling."], "caution": "Some of these results are doubtful; see the notes after them.", "structure": {"cell": {"a": 3.978}, "sites": [["Sc", "1a", 0, 0, 0], ["Pt", "3c", 0, 0.5, 0.5]], "relaxed_in": "r²SCAN", "starting_structure": "a measured one from the Crystallography Open Database"}, "values": {"resistivity_300K_microohm_cm": 17, "resistivity_rise_300K_percent_per_K": 0.35, "resistivity_77K_microohm_cm": 3.0, "resistivity_of_8nm_wire_along_best_of_three_axes_300K_microohm_cm": 27, "current_weighted_mean_free_path_300K_nm": 8.5, "drude_lifetime_300K_fs": 14, "electronic_thermal_conductivity_by_wiedemann_franz_300K_W_per_m_K": 43, "plasma_energy_eV": 4.6, "root_mean_square_fermi_speed_1e6_m_per_s": 0.41, "states_of_both_spins_at_fermi_level_per_eV_per_atom": 0.75, "electron_phonon_coupling_lambda": 0.3, "transport_electron_phonon_coupling": 0.31, "phonon_energy_below_which_half_of_the_transport_coupling_lies_meV": 14, "phonon_energy_below_which_half_of_the_resistivity_at_77K_lies_meV": 13}, "ground_state": {"method": "r²SCAN", "program": "dft", "energy_above_hull_meV_per_atom": 0, "magnetic_order": "none"}, "notes_on_the_results": {"notes": ["The values aren't for the structure given, but for the one to which it relaxes again in PBEsol without spin–orbit coupling, where its volume is 2.0% smaller.", "In μΩ cm, the resistivity is 1207 times the transport coupling, λ_tr, over the square of the plasma energy in eV, times 0.97 for how fully 300 K excites the phonons, and times 0.99 for the rest: the current favours the states that scatter least, and the bands change within kT of the Fermi level. The rise with temperature and the value at 77 K are by Ziman's formula, which at 77 K lay 10 to 80% above the full Boltzmann equation in our tests.", "The mean free path isn't scaled to the converged plasma energy, and its convergence with the mesh for the Fermi surface wasn't checked. With an eighth of the points on the mesh for the Fermi surface, the resistivity comes out within 1%, and the wire's differs by under 1%. The full mesh's density of states is within 3% of the converged one. The phonons' own mesh wasn't refined. The phonons were calculated directly at none of the wavevectors that would double the primitive cell, so an instability there could be missed."]}, "run_times": {"this_property": ["PBEsol single point (4 atoms, 128 k-points): 3 s on 4 vCPUs (AMD EPYC).", "PBEsol relaxation, 2 runs (4 atoms, 5 steps): 5 s (686 k-points) and 11 s (3,456 k-points) on 4 vCPUs (AMD EPYC).", "PBEsol+SOC DFPT electron–phonon coupling with its ground state, Boltzmann resistivity and Eliashberg equations (4 atoms, 9×9×9 k-mesh, 3×3×3 q-mesh, 24×24×24 fine k- and q-mesh): 5.4 min on 60 vCPUs (Intel Xeon).", "Together these used 5.4 vCPU-hours."]}}